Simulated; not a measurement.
{"property": "XPS core-level shifts at a defect", "host": "monoclinic ZrO₂", "formula": "ZrO2", "space_group": "P2_1/c", "defect": "C on a site of O next to Si on a site of Zr", "symbol": "C_O–Si_Zr(+2)", "charge": 2, "series": ["Core-level shifts of Si in monoclinic ZrO₂", "Core-level shifts of C in monoclinic ZrO₂", "Core-level shifts of the host's atoms around a guest on a site of O next to Si on a site of Zr in monoclinic ZrO₂"], "method": "Every value is calculated by DFT, and not measured, in the plane-wave PAW program VASP 6.6.1. The cell has 144 sites, on a lattice from r²SCAN in our DFT code, with one mean-value k-point, a cutoff of 410 eV and the PAW files C, O, Si_GW and Zr_sv. The start is the lowest state of this charge in an earlier search of many sites, shapes and spins, in r²SCAN and HSE06. Its relaxation is in the meta-GGA r²SCAN, as a closed shell. That state's bonds, charges and core levels are used to choose at most three atoms, within 5.5 Å of the defect. On that structure, r²SCAN, the screened hybrid HSE06 and the GGA PBEsol give each one's binding energy as the difference of two total energies (ΔSCF), without and with a whole core hole. Its electron leaves the cell, the valence electrons relax, and the atoms and the other core electrons are held. The hole has no spin, and there is no spin–orbit coupling. Such an energy holds a constant of the PAW file, so only its shift is given, from a reference in the same supercell. Our own code aligns each cell with the perfect one by its far atoms' core levels, and takes out the potential of a charged defect's images, as Kumagai and Oba's point charges (Phys. Rev. B 89, 195205) in the crystal's calculated static permittivity. Bader charges are from critic2, with the smooth valence density summed in the whole density's basins, so they can differ from all-electron ones. The warm-ups start from neutral atoms' density, which in a charged cell draws a harmless warning from VASP's mixer (BRMIX).", "definitions": "A positive shift is to a higher binding energy. It's that between two peaks of one sample, with one Fermi level, in the limit of few defects. A defect that moves the Fermi level also moves all the peaks together, which isn't counted. A charged defect's own potential is counted, with no screening by free carriers or by a nearby defect of the other sign. The initial-state part is from the Kohn–Sham core level in the ground state, and the screening part is the rest, which is negative where the electrons screen the hole better than at the reference. The final state is the one that an SCF with a closed shell reached, and there are no satellites, widths or intensities. Few atoms lie beside a dilute defect, so a shift doesn't show that its peak could be seen. A small v is a vacancy.", "lab_check": "This method missed its lab check, whose mark was a mean miss of 25%. On 36 shifts of a host's atom with one or two known bonds changed, r²SCAN's mean miss was 0.63 eV, or 56% of the measured shifts' mean size (59% in HSE06 and 52% in PBEsol). Of the 34 that were measured at 0.3 eV or more, it gave 33 the right sign and 1 almost no shift, but it gave the smaller shift of Si–H in silicon the wrong sign. All are lines of O, C, Si, Ge or As, so no metal's line was checked, and none was measured at a lone defect in a bulk crystal. They are of the same bond at a surface, at an interface or in a film, where its strain, screening and charge differ. Our shift was too large in 13 of the 14 where our defect was charged (mostly O–H), and too small in 15 of the 22 where it was neutral. On 6 shifts between two forms of a guest, mostly in heavily doped or implanted samples, r²SCAN's mean miss was 2.55 eV (89%), with every sign right. Most of that miss is from two shifts in SiO₂ between forms of opposite charge, which it made about 2.5 times too large.", "known_error": "In our tests in r²SCAN, a cell about twice as large moved 35 shifts at 16 charged defects by a mean 0.02 eV (1.5% of their mean size) and at most 0.08, and 12 shifts at 6 neutral ones by a mean 0.04 eV (6%) and at most 0.15, at a deep defect in silicon. A cutoff of 600 eV with harder PAW files for the light elements moved 20 shifts by a mean 0.01 eV (0.7%). Like atoms' core levels in the perfect cells differ by up to 0.04 eV, and mostly by under 0.01, so a shift of under 0.1 eV means little. Searching 61 defects again, with three times the random moves, found a lower state at 7 of their 183 stable charges (4%).", "notes": ["In our tests on a few gas molecules, the frozen core of this PAW file for Si made Si 2p shifts about 10% larger than all-electron ΔSCF's in PySCF with bonds to F or Cl, and about 20% with bonds to O."], "lines": [{"line": "Si 2p", "atom": "Si1", "which": "the defect's own Si", "neighbours_in_r²SCAN": "4 O at 1.72 to 1.86 Å and 1 C at 1.85 Å", "Bader_charge_in_r²SCAN_e": 3.07, "against": "the line of Si_Zr(0) in the same crystal", "shift_eV": {"r²SCAN": -0.34, "HSE06": -0.35, "PBEsol": -0.28}, "agreement_between_methods": "The three methods agree on the sign. They span 0.07 eV, or 22% of their mean size.", "parts_in_r²SCAN_eV": {"initial_state": -0.03, "screening": -0.31}, "alignment_and_images_included_in_r²SCAN_eV": 0.31, "reference_sites_in_r²SCAN": [{"neighbours": "4 O at 1.64 to 1.71 Å", "Bader_charge_e": 3.15}]}, {"line": "C 1s", "atom": "C2", "which": "the defect's own C", "neighbours_in_r²SCAN": "2 O at 1.43 to 1.47 Å, 1 Si at 1.85 Å and 1 Zr at 2.44 Å", "Bader_charge_in_r²SCAN_e": -0.07, "against": "the line of C_i(+4) in the same crystal", "note": "With the hole in the reference the lowest empty level lies only 0.03 eV in r²SCAN and 0.03 eV in PBEsol above the highest filled one, at this k-point. So some charge may have fallen towards that hole, or another final state may lie close by, and this shift is less sure.", "shift_eV": {"r²SCAN": -6.41, "HSE06": -6.82, "PBEsol": -5.82}, "agreement_between_methods": "The three methods agree on the sign. They span 1.00 eV, or 16% of their mean size.", "parts_in_r²SCAN_eV": {"initial_state": -5.49, "screening": -0.92}, "alignment_and_images_included_in_r²SCAN_eV": -0.47, "reference_sites_in_r²SCAN": [{"neighbours": "3 O at 1.28 to 1.29 Å and 3 Zr at 2.48 to 2.87 Å", "Bader_charge_e": 2.27}]}, {"line": "Zr 3d", "atom": "Zr9", "which": "the Zr whose bonds the defect changes most, or one of several such, which is on or near a site of its own, 2.2 Å from the nearest part of the defect", "neighbours_in_r²SCAN": "6 O at 2.04 to 2.29 Å and 1 C at 2.44 Å", "Bader_charge_in_r²SCAN_e": 2.55, "against": "the line of Zr in the perfect crystal", "shift_eV": {"r²SCAN": -0.18, "HSE06": -0.21, "PBEsol": -0.13}, "agreement_between_methods": "The three methods agree on the sign. They span 0.08 eV, or 46% of their mean size.", "parts_in_r²SCAN_eV": {"initial_state": 0.07, "screening": -0.25}, "alignment_and_images_included_in_r²SCAN_eV": 0.23, "reference_sites_in_r²SCAN": [{"neighbours": "7 O at 2.05 to 2.27 Å", "Bader_charge_e": 2.66}]}], "structure_in_r²SCAN": {"shape": "One Si lies 0.69 Å from a 7-fold site of Zr, with 4 O at 1.72 to 1.86 Å and 1 C at 1.85 Å. One C lies between the sites, with 2 O at 1.43 to 1.47 Å, 1 Si at 1.85 Å and 1 Zr at 2.44 Å. A 3-fold site of O is empty, 2.59 Å from the Si and 1.55 Å from the C. Those two atoms are 1.85 Å apart. The empty site of O is of kind 2 of 2, which has 3 Zr at 2.05 to 2.16 Å in the perfect crystal.", "largest_force_eV_per_Å": 0.03, "triplet_above_the_closed_shell_at_this_structure_and_k_point_eV": 2.81, "nearest_and_most_shifted_atoms": {"columns": "atom, x, y and z (Å from the defect's middle), Bader charge (e), and initial-state shift (eV; C 1s, O 1s, Si 2p and Zr 3d) from its own site in the perfect crystal, or for one of the defect's own atoms from its reference", "rows": ["Si1 -1.378 -0.146 -0.260 +3.07 -0.03", "C2 0.359 -0.627 0.148 -0.07 -5.49", "O3 0.710 -1.643 -0.792 -1.25 +1.06", "O4 0.231 -1.243 1.477 -1.21 +1.49", "O5 -1.508 1.074 -1.470 -1.49 +0.67", "O6 -2.284 -1.298 0.721 -1.48 +0.63", "O7 -1.797 1.117 0.951 -1.47 +0.59", "O8 -1.786 -1.281 -1.670 -1.46 +0.64", "Zr9 1.783 0.023 2.018 +2.55 +0.07", "Zr10 2.295 2.386 -0.669 +2.63 +0.52", "O11 3.148 1.245 0.944 -1.38 +0.63", "O12 1.378 1.503 -2.358 -1.30 +0.43", "O13 0.556 1.530 2.649 -1.31 +0.45", "O14 0.461 3.281 -0.802 -1.31 +0.44", "O15 2.954 -1.484 0.817 -1.34 +0.25", "O16 -4.183 0.822 0.144 -1.30 +0.30", "O17 3.288 3.822 -1.826 -1.34 +0.57"]}, "references": {"C_i(+4)": "One C lies between the sites, with 3 O at 1.28 to 1.29 Å and 3 Zr at 2.48 to 2.87 Å.", "Si_Zr(0)": "One Si lies 0.75 Å from a 7-fold site of Zr, with 4 O at 1.64 to 1.71 Å."}, "primitive_cell_Å": ["5.1534 0.0000 -0.0098", "0.0000 5.2249 0.0000", "-0.8617 0.0000 5.2606"], "supercell_matrix": [[-1, -2, -1], [1, -2, 1], [-2, 1, 1]], "nearest_image_Å": 12.5}, "run_times": ["r²SCAN relaxation in VASP, with core levels and a triplet's single point, 3 runs (144 to 145 atoms): 816 to 1,269 s each on 16 vCPUs (AMD EPYC, Intel Xeon).", "r²SCAN relaxation of the perfect cell in VASP, with core levels and Bader charges (144 atoms): 405 s on 16 vCPUs (AMD EPYC).", "r²SCAN single point in VASP, and its Bader charges in critic2, 4 runs (144 to 145 atoms): 306 to 357 s each on 16 vCPUs (AMD EPYC).", "r²SCAN single points without a core hole and with each, in VASP, from a semilocal warm-up, 5 runs (144 to 145 atoms): 296 to 807 s each on 16 vCPUs (AMD EPYC, Intel Xeon).", "HSE06 single point without a core hole, in VASP, from a semilocal warm-up, 4 runs (144 to 145 atoms): 841 to 1,571 s each on 16 vCPUs (AMD EPYC, Intel Xeon).", "HSE06 single point with a core hole, in VASP, from a semilocal warm-up, 8 runs (144 to 145 atoms): 904 to 1,860 s each on 16 vCPUs (AMD EPYC, Intel Xeon).", "PBEsol single points without a core hole and with each, in VASP, from a semilocal warm-up, 5 runs (144 to 145 atoms): 230 to 597 s each on 16 vCPUs (AMD EPYC, Intel Xeon).", "PBEsol single point without a core hole, in VASP, from a semilocal warm-up (144 atoms): 140 s on 16 vCPUs (AMD EPYC)."]}